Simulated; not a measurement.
{"material": "amorphous SiO₂/largely crystalline HfO₂ with an oxide layer of Zr, at 10.9×10¹⁴ cations/cm²", "family": "thinner and thicker dipole layers between amorphous silica and largely crystalline hafnia", "design": {"dopant": "Zr", "codopant": null, "share": 50, "cations": 12}, "added_cations_1e14_per_cm2": {"Zr": 10.88}, "method": "Learned potentials made this structure. NEP89 quenched the two films, and PET-MAD relaxed them, and then, with every mass set to 25 u, melted the middle of the stack at 5000 K, held it at 3200 K for 4.5 ps, cooled it to 1400 K in 9 ps and then to 100 K, and relaxed it. r²SCAN at 500 eV (PAW, Γ point, dipole correction) then relaxed it for up to 12 steps, towards 0.12 eV/Å. Atoms tagged 0 stayed where the potentials put them, and those tagged 2 moved as one body. The undoped stacks' and crystalline oxides' values were calculated beforehand in the DFT code, with the same PAW files. A threshold shift is the vacuum step of a blank, which is the same stack with a layer of HfO₂, less this stack's. The blank's layer has as many cations as this one. What HSE06 adds to the blank is taken from a blank with eight. No cell was tested for whether bonds still join the silica to the hafnia.", "check_against_measurements": "At this dose the method failed its check. With La, Al and Y, mean shifts from the blank were 0.37 V off, where predicting no shift gives 0.29, though the three came out in the measured order. From the stack with no layer, which wasn't the check's zero, they were 0.20 V off. The measured values were interpolated or scaled from other doses, and the other elements and quantities are unchecked at this one. No measured shift was compared for Zr.", "limits": "There is no silicon channel, gate metal or fixed charge, and the layer was put at the interface by hand. The potentials have no explicit long-range electrostatics. PET-MAD's energies favour large dipoles more than r²SCAN's do, so it probably exaggerates differences between layers. The slab's free faces can set its gap. The melt's height is fixed by an assumed volume for each oxide, which the added thickness mostly repeats.", "note": "This is one small glass. Its step scatters from glass to glass by 0.6 to 1.2 V, depending on the layer, so only the mean of many is a prediction. A state's shares are as the DFT code divides it among the atoms, and another division would give other shares.", "zero_of_the_shifts": "The blank only adds HfO₂ to HfO₂, which should shift nothing, yet its vacuum step lies 0.41 ± 0.05 V from that of the stack with no layer, for an unknown cause. So the zero of these shifts is unsure by about that much, and those from the blank were mostly more negative than the measured ones. This layer's mean shift is negative from the blank and positive from the stack with no layer, so the calculation doesn't show which way it moves a threshold.", "threshold_shift_of_all_cells_V": {"mean": -0.118, "standard_error": 0.066, "cells": 128, "mean_from_the_stack_with_no_layer": 0.292}, "r2SCAN": {"vacuum_step_hafnia_less_silica_eV": -1.948, "slab_gap_eV": 3.864, "highest_filled_state_shares": {"Si": 0.02, "O": 0.95, "Hf": 0.0, "Zr": 0.03}, "lowest_empty_state_shares": {"Si": 0.0, "O": 0.4, "Hf": 0.56, "Zr": 0.04}, "threshold_shift_V": -0.197, "largest_force_left_eV_per_angstrom": 0.35, "dopants": {"Zr": {"effective_coordination_number": 5.23, "oxygen_bond_angstrom": 2.077, "share_of_its_oxygens_on_Si": 0.33, "share_of_its_oxygens_on_Hf": 0.51}}, "Si_O_Si_bridges": 41, "oxygens_on_one_Si": 14, "O_O_bonds": 0}, "structure_from_the_learned_potentials": {"cell_angstrom": [10.5, 10.5, 30.0], "elements": "Si O O Si O O Si O O O O O O O O O O O Si Si O Si O O O O Si Si O O Si O O Si Si O Si O Si Si O O O O Si Si O O O O O O O Si Si O O O Si Si Si O O Si O O O Si O O O Si O Hf Hf O Hf O O O Hf O O Hf O O O O O O Hf Hf Hf O O O O Hf O Hf Hf O O Hf Hf O O Hf O Hf Hf O Hf O Hf O Hf O O O O O Hf O O Hf O O O Hf O O O O O O O O O O O Hf O Hf Zr O O O O O O Zr Zr Zr O Zr O O O Zr O O O Zr O O O O Zr O Zr O O Zr O O O Zr Zr O", "tags": "110110010111001001101111011001000100010100000111100100100011011010001010111222122112212221121211222211121221122221121111221122121121211221221112111111111111111111111111111111111111", "positions_angstrom": [[3.51, 10.332, 11.106], [3.394, 6.402, 9.839], [6.627, 9.704, 5.255], [7.281, 1.564, 13.617], [6.939, 5.842, 12.42], [6.718, 4.893, 7.449], [4.509, 2.993, 8.162], [5.896, 2.903, 8.987], [7.6, 8.615, 7.547], [0.604, 0.782, 12.49], [3.597, 4.405, 11.883], [6.602, 9.658, 10.113], [5.556, 5.339, 5.112], [1.045, 4.351, 5.772], [3.869, 9.678, 9.668], [8.348, 3.036, 8.112], [1.243, 9.675, 5.386], [7.465, 4.66, 10.067], [0.094, 5.962, 10.621], [0.204, 8.68, 6.162], [3.7, 6.877, 12.502], [6.264, 10.053, 11.682], [2.494, 1.119, 10.875], [0.304, 7.208, 9.629], [4.457, 6.346, 7.231], [7.383, 0.505, 12.369], [3.066, 5.887, 11.396], [7.862, 9.688, 6.332], [9.864, 2.401, 6.075], [10.23, 4.64, 9.742], [4.021, 10.445, 8.272], [7.293, 3.114, 5.664], [2.915, 6.08, 5.138], [0.464, 3.197, 9.659], [3.371, 5.82, 8.294], [4.822, 3.277, 6.582], [7.117, 3.914, 8.692], [10.366, 1.691, 9.988], [1.555, 5.878, 6.028], [7.654, 6.001, 10.97], [3.652, 4.265, 8.711], [3.831, 10.454, 5.151], [1.917, 5.953, 7.609], [3.85, 1.557, 8.361], [6.113, 4.17, 6.11], [0.833, 0.736, 10.892], [7.246, 7.176, 9.904], [1.42, 5.92, 11.54], [4.908, 0.472, 11.609], [1.891, 1.73, 6.004], [5.171, 9.845, 7.29], [1.458, 3.313, 10.91], [8.015, 0.734, 6.82], [0.844, 2.901, 6.509], [0.641, 4.492, 15.076], [9.223, 9.119, 5.654], [2.683, 10.059, 7.436], [0.941, 3.118, 8.122], [0.018, 8.749, 9.325], [7.541, 8.638, 9.243], [2.395, 0.167, 5.949], [2.776, 9.415, 12.181], [8.435, 9.125, 16.159], [8.362, 2.306, 6.641], [0.875, 9.766, 10.225], [4.749, 7.971, 5.232], [0.517, 7.113, 5.771], [4.431, 6.442, 5.617], [9.006, 9.125, 9.687], [0.293, 8.938, 7.769], [7.591, 3.076, 13.12], [5.069, 9.499, 5.691], [7.881, 2.168, 19.008], [6.472, 2.212, 20.763], [9.258, 0.538, 19.464], [3.734, 9.226, 23.069], [4.851, 7.477, 23.358], [6.216, 0.474, 24.83], [1.587, 5.735, 15.604], [3.732, 5.731, 23.069], [4.849, 0.476, 23.355], [5.171, 7.602, 21.184], [10.044, 7.268, 17.303], [7.515, 9.22, 24.459], [3.734, 2.228, 23.067], [2.403, 7.342, 20.872], [8.984, 5.723, 23.07], [6.26, 2.22, 22.872], [8.659, 0.47, 24.88], [0.276, 3.413, 16.242], [9.182, 7.63, 19.124], [2.266, 9.224, 24.462], [1.115, 5.754, 20.727], [3.41, 3.978, 24.882], [1.152, 0.804, 15.539], [4.577, 7.066, 17.462], [8.659, 3.968, 24.879], [4.849, 3.979, 23.355], [8.664, 7.472, 24.886], [7.511, 2.219, 24.456], [6.551, 2.85, 17.406], [10.437, 9.25, 19.337], [7.625, 4.587, 18.137], [2.264, 2.226, 24.458], [1.355, 9.141, 20.761], [0.968, 3.977, 24.831], [8.986, 9.22, 23.069], [1.316, 2.241, 20.812], [5.114, 3.825, 21.244], [10.103, 7.472, 23.361], [10.099, 3.971, 23.356], [1.015, 9.215, 22.878], [7.514, 5.721, 24.459], [10.395, 0.604, 21.168], [6.592, 9.273, 20.715], [3.415, 7.479, 24.888], [3.81, 0.41, 19.328], [2.774, 9.18, 19.177], [2.69, 3.689, 17.29], [0.06, 2.453, 19.179], [6.262, 9.218, 22.874], [6.222, 7.472, 24.832], [6.395, 5.908, 16.804], [7.689, 0.522, 20.98], [6.218, 3.975, 24.83], [2.263, 5.727, 24.461], [2.426, 0.428, 20.945], [1.01, 2.22, 22.874], [5.248, 2.338, 19.074], [9.101, 3.924, 19.45], [6.262, 5.722, 22.873], [10.379, 7.481, 21.184], [1.012, 5.72, 22.876], [10.36, 3.946, 21.243], [7.672, 4.031, 20.867], [3.41, 0.478, 24.88], [8.983, 2.219, 23.066], [5.134, 0.485, 21.07], [0.972, 7.471, 24.837], [0.968, 0.476, 24.831], [7.664, 7.367, 20.592], [6.487, 5.718, 20.867], [7.32, 7.335, 17.895], [10.1, 0.471, 23.356], [1.452, 2.044, 17.211], [8.47, 1.249, 14.681], [2.369, 4.079, 20.755], [6.97, 4.036, 15.704], [1.398, 3.728, 13.868], [3.139, 1.259, 13.88], [5.108, 5.633, 19.521], [9.699, 0.142, 15.665], [1.776, 10.156, 13.817], [3.967, 7.448, 19.401], [0.088, 8.979, 14.628], [7.772, 4.823, 13.995], [9.99, 0.761, 17.53], [5.928, 8.79, 12.65], [9.759, 5.296, 14.583], [6.682, 9.282, 17.241], [3.458, 0.793, 17.16], [3.34, 9.163, 14.724], [5.356, 9.309, 19.043], [2.516, 2.866, 12.5], [7.969, 9.492, 19.038], [5.043, 4.315, 17.33], [5.619, 9.139, 15.584], [10.062, 5.703, 19.354], [4.683, 7.814, 13.907], [4.805, 6.151, 15.195], [4.484, 0.396, 15.399], [6.316, 0.846, 16.993], [2.671, 5.838, 18.746], [3.304, 5.577, 16.639], [9.22, 6.2, 11.468], [7.603, 6.597, 15.257], [2.598, 2.083, 19.176], [9.511, 7.4, 15.519], [3.791, 3.96, 19.25], [5.848, 1.435, 14.369]]}, "structure_after_r2SCAN": {"cell_angstrom": [10.5, 10.5, 30.0], "elements": "Si O O Si O O Si O O O O O O O O O O O Si Si O Si O O O O Si Si O O Si O O Si Si O Si O Si Si O O O O Si Si O O O O O O O Si Si O O O Si Si Si O O Si O O O Si O O O Si O Hf Hf O Hf O O O Hf O O Hf O O O O O O Hf Hf Hf O O O O Hf O Hf Hf O O Hf Hf O O Hf O Hf Hf O Hf O Hf O Hf O O O O O Hf O O Hf O O O Hf O O O O O O O O O O O Hf O Hf Zr O O O O O O Zr Zr Zr O Zr O O O Zr O O O Zr O O O O Zr O Zr O O Zr O O O Zr Zr O", "tags": "110110010111001001101111011001000100010100000111100100100011011010001010111222122112212221121211222211121221122221121111221122121121211221221112111111111111111111111111111111111111", "positions_angstrom": [[3.732, 10.505, 11.045], [3.372, 6.482, 9.784], [6.627, 9.704, 5.255], [7.575, 2.063, 13.126], [6.785, 6.18, 12.234], [6.718, 4.893, 7.449], [4.509, 2.993, 8.162], [5.891, 2.918, 9.005], [7.6, 8.615, 7.547], [0.668, 0.681, 12.55], [3.769, 4.633, 11.852], [6.707, 9.977, 9.81], [5.556, 5.339, 5.112], [1.045, 4.351, 5.772], [3.933, 9.694, 9.672], [8.348, 3.036, 8.112], [1.243, 9.675, 5.386], [7.443, 4.796, 9.986], [0.076, 5.955, 10.662], [0.204, 8.68, 6.162], [3.723, 7.102, 12.357], [6.47, 10.47, 11.352], [2.525, 1.094, 10.928], [0.234, 7.165, 9.613], [4.457, 6.346, 7.231], [7.619, 0.957, 11.911], [3.088, 6.039, 11.349], [7.862, 9.688, 6.332], [9.864, 2.401, 6.075], [10.244, 4.56, 9.909], [4.021, 10.445, 8.272], [7.293, 3.114, 5.664], [2.915, 6.08, 5.138], [0.594, 3.196, 9.684], [3.371, 5.82, 8.294], [4.822, 3.277, 6.582], [7.117, 3.914, 8.692], [10.5, 1.727, 10.126], [1.555, 5.878, 6.028], [7.576, 6.161, 10.831], [3.652, 4.265, 8.711], [3.831, 10.454, 5.151], [1.917, 5.953, 7.609], [3.85, 1.557, 8.361], [6.113, 4.17, 6.11], [0.892, 0.663, 10.964], [7.194, 7.356, 9.826], [1.431, 5.999, 11.554], [5.083, 0.854, 11.283], [1.891, 1.73, 6.004], [5.171, 9.845, 7.29], [1.822, 3.413, 10.679], [8.015, 0.734, 6.82], [0.844, 2.901, 6.509], [0.869, 4.867, 14.765], [9.223, 9.119, 5.654], [2.683, 10.059, 7.436], [0.941, 3.118, 8.122], [0.048, 8.733, 9.33], [7.586, 8.779, 9.176], [2.395, 0.167, 5.949], [3.364, 9.552, 12.258], [8.778, 9.474, 15.546], [8.362, 2.306, 6.641], [0.944, 9.698, 10.271], [4.749, 7.971, 5.232], [0.517, 7.113, 5.771], [4.431, 6.442, 5.617], [9.052, 9.165, 9.703], [0.293, 8.938, 7.769], [7.948, 3.544, 12.61], [5.069, 9.499, 5.691], [8.324, 2.628, 18.477], [7.013, 2.666, 20.202], [9.682, 0.986, 18.887], [4.225, 9.725, 22.471], [5.342, 7.976, 22.76], [6.707, 0.974, 24.232], [1.842, 6.15, 15.138], [4.224, 6.23, 22.471], [5.34, 0.975, 22.757], [5.64, 8.093, 20.607], [10.449, 7.711, 16.869], [8.006, 9.719, 23.86], [4.225, 2.728, 22.469], [2.866, 7.812, 20.26], [9.475, 6.222, 22.471], [6.752, 2.72, 22.273], [9.15, 0.969, 24.282], [0.473, 3.954, 16.069], [9.668, 8.13, 18.648], [2.757, 9.724, 23.864], [1.623, 6.202, 20.117], [3.901, 4.477, 24.283], [1.472, 1.146, 15.268], [4.971, 7.504, 16.928], [9.15, 4.468, 24.281], [5.34, 4.478, 22.757], [9.155, 7.971, 24.288], [8.002, 2.719, 23.858], [6.955, 3.249, 16.88], [10.925, 9.769, 18.732], [8.042, 5.013, 17.58], [2.754, 2.726, 23.859], [1.829, 9.654, 20.155], [1.458, 4.476, 24.233], [9.477, 9.719, 22.471], [1.785, 2.739, 20.213], [5.62, 4.348, 20.66], [10.594, 7.971, 22.763], [10.59, 4.471, 22.758], [1.506, 9.714, 22.28], [8.005, 6.22, 23.86], [10.894, 1.069, 20.602], [7.035, 9.748, 20.152], [3.906, 7.978, 24.29], [4.29, 0.924, 18.742], [3.244, 9.666, 18.62], [3.087, 3.995, 16.186], [0.534, 2.802, 18.562], [6.753, 9.717, 22.276], [6.713, 7.971, 24.234], [6.729, 6.312, 16.42], [8.178, 0.986, 20.438], [6.708, 4.474, 24.232], [2.754, 6.226, 23.863], [2.911, 0.963, 20.308], [1.502, 2.719, 22.275], [5.724, 2.757, 18.596], [9.597, 4.37, 18.778], [6.753, 6.221, 22.275], [10.872, 7.985, 20.571], [1.503, 6.22, 22.278], [10.836, 4.375, 20.609], [8.182, 4.53, 20.248], [3.901, 0.977, 24.282], [9.474, 2.718, 22.468], [5.63, 0.966, 20.526], [1.463, 7.97, 24.238], [1.459, 0.976, 24.233], [8.172, 7.889, 20.145], [7.056, 6.23, 20.289], [7.709, 7.755, 17.471], [10.591, 0.97, 22.758], [1.9, 2.567, 16.686], [8.72, 1.714, 14.212], [2.87, 4.558, 20.339], [7.246, 4.414, 15.233], [1.499, 3.883, 13.632], [3.482, 1.498, 13.658], [5.694, 6.178, 18.925], [9.984, 0.545, 15.076], [2.198, 10.302, 13.817], [4.426, 7.949, 18.825], [0.521, 9.221, 14.352], [8.021, 5.26, 13.585], [9.944, 1.153, 16.911], [6.189, 9.197, 12.309], [10.026, 5.661, 14.214], [7.135, 9.643, 16.71], [3.886, 1.221, 16.718], [3.646, 9.322, 14.734], [5.787, 9.777, 18.498], [2.758, 3.049, 12.366], [8.406, 9.917, 18.521], [5.385, 4.674, 16.929], [6.033, 9.576, 15.083], [10.504, 6.158, 18.823], [4.89, 8.181, 13.492], [5.09, 6.466, 14.742], [4.978, 0.83, 15.027], [6.65, 1.254, 16.489], [3.137, 6.136, 18.249], [3.633, 5.933, 16.07], [9.147, 6.222, 11.47], [7.901, 6.978, 14.879], [3.107, 2.733, 18.583], [9.896, 7.716, 15.091], [4.407, 4.471, 18.924], [6.14, 1.984, 13.871]]}, "run_times": ["melt and quench of 2 cells with the learned potential PET-MAD, 64 runs (180 atoms): 3,702 to 5,894 s each on 4 vCPUs (AMD EPYC, Intel Xeon).", "r²SCAN relaxation, 128 runs (180 atoms): 91 to 1,520 s each on 16 vCPUs (AMD EPYC, Intel Xeon).", "HSE06 single point, 4 runs (180 atoms): 464 to 622 s each on 16 vCPUs (AMD EPYC)."]}